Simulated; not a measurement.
{"property": "capture of carriers at a defect's level", "host": "α-Al₂O₃", "formula": "Al2O3", "space_group": "R-3c", "defect": "Ge on a site of Al next to a vacancy of Al", "symbol": "Ge_Al–v_Al", "level": "(0/-1)", "method": "Every value is calculated by DFT, and not measured, in our plane-wave PAW DFT code. Each is under its method's name: the screened hybrid HSE06; DD-r²SCAN, which is r²SCAN with a share of 1/ε∞ = 0.322 of unscreened exact exchange; the middle-range hybrid HISS; or plain r²SCAN, whose gap is too narrow. The cell has 190 sites, on r²SCAN's lattice, with one mean-value k-point and smooth cutoffs centred on 510 eV (HSE06 and HISS) and 540 eV (DD-r²SCAN and r²SCAN). Each charge's start came from a search of many sites, shapes and spins in r²SCAN and HSE06, on an earlier build. HSE06 relaxed those starts. To find two states that a downhill path joins, one charge's structure is then given the other charge and relaxed. Each method relaxed both states at those spins, and followed each along the line through the minima, with closed shells kept unpolarised. Lower electronic states were searched for at both minima's structures, and not at the other points. The points take a looser SCF tolerance than the default, which moved a test's energy by under 0.2 meV. Where the carrier leaves its orbital on the defect, the difference of the two curves is extended as a straight line. Levels have Kumagai and Oba's correction (Phys. Rev. B 89, 195205), and count from that method's own band edges. The ions beyond the cell are added, as a second vibration that a point charge displaces, to the relaxation energies, Huang–Rhys factors, light, barriers and cross-sections. Cross-sections follow Alkauskas, Yan and Van de Walle (Phys. Rev. B 90, 075202), on each method's anharmonic curves. All take HSE06's electron–phonon coupling with the bands within 26 meV of the edge, uncorrected for the cell's charge, and a point charge's Sommerfeld factor at HSE06's harmonic mean mass. That analysis is by our own code. There is no spin–orbit coupling, dispersion term, vibrational entropy or narrowing of the gap by vibrations.", "lab_check": {"result": "This kind missed most of the marks that were set before it was compared with measurements. Only its levels passed. The figures are HSE06's, mostly for Si, Ge and GaN, and no gate oxide or silicon nitride was checked.", "levels": "Passed in HSE06 and DD-r²SCAN, and missed in the other two. 55 of 57 were found, and missed by 0.13 eV on average (10% of the gap), and by up to 0.67. DD-r²SCAN's missed by 0.13, HISS's by 0.18 and r²SCAN's by 0.28. Differences within a host missed by 0.14 eV, which is 90% of their mean size, though those over 0.2 eV had the right sign in 93% of pairs. The only three in oxides (Ga₂O₃ and ZnO) were all about 0.4 eV too shallow (34 to 71% of their depth). HSE06's gaps of GaN and AlN are 8% too narrow, and the other hybrids' 5 to 16% too wide. Oxides' gaps may be further off.", "relaxation_energies": "Missed. 20 were too large by 0.17 eV on average (53% of the measured mean), as an offset and not a factor, and the other hybrids' were larger still. In GaN about 0.07 eV of that comes from how the measured ones are defined. Changes within a host were good to 28%, and those over 0.1 eV had the right sign in 96% of pairs. Ten phonon energies were 37% too low, largely as they leave out the ions beyond the cell.", "light": "Missed. All 16 energies were too low, by 0.45 eV on average (17%; DD-r²SCAN's missed by 12% and HISS's by 11%) and by up to 1.3 in ZnO, though changes over 0.2 eV within a host all had the right sign. Ten widths in GaN were within 11% on average, but their order was unreliable.", "cross_sections": "Missed badly. 30 of 44 got a value. The 16 that release under three times their relaxation energy were off by a median factor of 10, and by up to 10⁵. The other 14 were off by a median factor of about 6,000, and by up to 10¹⁰ or more, nearly all too low, as were all 7 at attractive centres.", "barriers": "Missed. The cross-sections' own had a value for only 11, which missed by 0.02 eV on average, or as much as their size. Of the 16 classical barriers on the curves, 8 were under 0.1 eV, and the rest were 0.12 to 2.3 eV. So a high barrier or a small cross-section here doesn't show that the real capture is slow."}, "known_error": "A random sample, of 69 levels of 25 defects, was repeated in HSE06 in a cell about twice as large, at one k-point. In gaps over 2 eV the levels moved by 0.3% of the gap on average, the relaxation energies by 1.5% of their mean and the barriers by 5% of theirs. In narrower gaps those were 1.3%, 7% and 27%, the last mostly in a few cases. Cross-sections typically moved under twofold, but at worst by over 10⁵ (in Ge). By the later, fuller set of those repeats, about one in nine distances between the minima, and one in seven Huang–Rhys factors, moved by 10% or more. Searching 26 crossings in all coordinates changed their barriers by about 20% of their mean, and lowered 5 by over 0.1 eV. In a small cell, VASP's HSE06 repeated 172 sums of the two relaxation energies to 0.3% of their mean in the wider gaps, and to 0.5% in the narrower. In one more it ended in another electronic state, and was 55% higher. A barrier that rests on an extended curve is rough. Searching 61 defects again, with three times the random moves, found a lower state at 7 of their 183 stable charges (4%).", "definitions": "Q is the mass-weighted distance along the straight line from the higher charge's minimum (x = 0) to the lower's (x = 1). A charge's relaxation energy is its energy at the other's structure above its own minimum. Its phonon energy is from the cell's curvature along Q about that minimum, and its Huang–Rhys factor counts the phonons in its relaxation. A barrier on the curves is the least classical energy at which the two states meet, with the carrier at its band's edge. Tunnelling or a crossing off the line can make a real activation energy far lower, and a repulsive centre's field adds to it. Marcus's is (released − λ)²/4λ, for the mean relaxation energy λ, where the two are within twofold. A capture is inverted if it releases more than the final charge's relaxation energy. Light's energies are vertical ones, between the level and that band's edge. They're given where they lie in the gap and both charges keep the carrier on the defect, and don't show that it glows. A width is at half height, for a Gaussian. It takes one vibration along the line for all those in the cell, and so is narrower than they would give wherever soft and stiff ones both take part. A cross-section is for direct capture by many phonons alone, into one final structure, and is the coefficient over √(3kT/m), with the density-of-states mass. It leaves out capture through excited or hydrogen-like states, other vibrations, Auger capture and light, so a real one can be far larger. The carrier is taken to be in its band, though many oxides trap holes by themselves. A host's atom between the sites, with an empty site beside it, has sometimes just swung aside by about 1 Å, with its bonds whole. A small v is a vacancy.", "notes_with_values_in_HSE06_unless_they_name_another_method": ["Some of these results are doubtful; see the notes after them."], "band_gap_eV": {"HSE06": 8.11, "DD-r²SCAN": 10.15, "HISS": 9.45, "r²SCAN": 7.15}, "level_above_valence_band_eV": {"HSE06": 1.62, "DD-r²SCAN": 2.71, "HISS": 2.16, "r²SCAN": 0.99}, "distance_between_the_minima_u½Å": {"HSE06": 1.42, "DD-r²SCAN": 1.51, "HISS": 1.51, "r²SCAN": 0.79}, "longest_move_of_an_atom_Å": {"HSE06": 0.15, "DD-r²SCAN": 0.16, "HISS": 0.16, "r²SCAN": 0.05}, "part_of_each_relaxation_energy_from_ions_beyond_the_cell_eV": 0.39, "states": [{"charge": 0, "net_spin_μB": 2, "structure_in_HSE06": "One Ge lies on a 6-fold site of Al, with 6 O at 1.84 to 1.94 Å. A 6-fold site of Al is empty, 2.45 Å from the Ge.", "relaxation_energy_eV": {"HSE06": 1.11, "DD-r²SCAN": 1.53, "HISS": 1.51, "r²SCAN": 0.69}, "phonon_energy_meV": {"HSE06": 63, "DD-r²SCAN": 67, "HISS": 67, "r²SCAN": 66}, "Huang_Rhys_factor": {"HSE06": 15.0, "DD-r²SCAN": 21.0, "HISS": 20.0, "r²SCAN": 8.1}}, {"charge": -1, "net_spin_μB": 1, "structure_in_HSE06": "One Ge lies on a 6-fold site of Al, with 6 O at 1.83 to 1.95 Å. A 6-fold site of Al is empty, 2.45 Å from the Ge.", "relaxation_energy_eV": {"HSE06": 1.22, "DD-r²SCAN": 1.64, "HISS": 1.65, "r²SCAN": 0.77}, "phonon_energy_meV": {"HSE06": 68, "DD-r²SCAN": 70, "HISS": 71, "r²SCAN": 70}, "Huang_Rhys_factor": {"HSE06": 16.0, "DD-r²SCAN": 21.0, "HISS": 21.0, "r²SCAN": 8.9}}], "electron_capture": {"reaction": "Ge_Al–v_Al(0) + e⁻ → Ge_Al–v_Al(-1)", "centre": "neutral", "energy_released_eV": {"HSE06": 6.49, "DD-r²SCAN": 7.44, "HISS": 7.28, "r²SCAN": 6.16}, "barrier_rests_on_an_extended_curve_in": "HSE06, DD-r²SCAN and HISS", "barrier_on_the_curves_eV": {"HSE06": "over 2.5", "DD-r²SCAN": "over 2.5", "HISS": "over 2.5", "r²SCAN": "over 2.5"}, "Marcus's_barrier_eV": {"HSE06": "over 2.5", "DD-r²SCAN": "over 2.5", "HISS": "over 2.5", "r²SCAN": "over 2.5"}, "emitted_light_eV": {"HSE06": 5.26, "DD-r²SCAN": 5.8, "HISS": 5.63, "r²SCAN": 5.39}, "its_width_at_0_K_eV": {"HSE06": 0.61, "DD-r²SCAN": 0.79, "HISS": 0.78, "r²SCAN": 0.63}, "absorbed_light_that_frees_the_carrier_eV": {"HSE06": 7.6, "DD-r²SCAN": 8.98, "HISS": 8.79, "r²SCAN": 6.85}, "doubts_on_the_cross_section": "In HSE06 the capture releases over three times its relaxation energy, where one vibration gives far too little, and other routes usually take over.", "direct_multiphonon_cross_section_at_300_K_cm²": {"HSE06": "under 1e-24", "DD-r²SCAN": "under 1e-24", "HISS": "under 1e-24", "r²SCAN": "under 1e-24"}, "in_HSE06": {"coupling_eV_per_u½Å": 0.0068, "coupling_taken_at": "Ge_Al–v_Al(-1)", "Sommerfeld_factor_at_300_K": 1.0}}, "hole_capture": {"reaction": "Ge_Al–v_Al(-1) + h⁺ → Ge_Al–v_Al(0)", "centre": "attractive", "energy_released_eV": {"HSE06": 1.62, "DD-r²SCAN": 2.71, "HISS": 2.16, "r²SCAN": 0.99}, "barrier_rests_on_an_extended_curve_in": "DD-r²SCAN, HISS and r²SCAN", "barrier_on_the_curves_eV": {"DD-r²SCAN": "0.2 to 0.4, by where the extension begins", "HISS": 0.06, "r²SCAN": 0.04}, "Marcus's_barrier_eV": {"HSE06": 0.04, "DD-r²SCAN": 0.2, "HISS": 0.05, "r²SCAN": 0.02}, "emitted_light_eV": {"HSE06": 0.51, "DD-r²SCAN": 1.17, "HISS": 0.65, "r²SCAN": 0.31}, "absorbed_light_that_frees_the_carrier_eV": {"HSE06": 2.85, "DD-r²SCAN": 4.35, "HISS": 3.81, "r²SCAN": 1.76}, "doubts_on_the_cross_section": "A value over 2.0e-14 cm² passes what s-wave scattering allows at 300 K, so it only shows that the capture is very fast.", "direct_multiphonon_cross_section_at_300_K_cm²": {"HSE06": 1.1e-14, "HISS": 2e-14, "r²SCAN": 1.3e-14}, "its_range_among_the_hybrids_in_decades": 0.3, "in_HSE06": {"coupling_eV_per_u½Å": 0.027, "coupling_taken_at": "Ge_Al–v_Al(0)", "Sommerfeld_factor_at_300_K": 15.0, "coefficient_at_300_K_cm³_per_s": 8.8e-08, "cross_section_cm²": {"150 K": 2.1e-14, "450 K": 8.4e-15}, "its_activation_energy_near_300_K_eV": -0.02}}, "agreement_between_methods": {"the_level_lies": {"in the gap's lower half": "HSE06, DD-r²SCAN, HISS and r²SCAN"}, "the_lower_barrier_on_the_curves_is": {"the hole's": "HSE06, HISS and r²SCAN"}, "the_electron's_capture_is": {"inverted": "HSE06, DD-r²SCAN, HISS and r²SCAN"}, "the_hole's_capture_is": {"inverted": "HSE06, DD-r²SCAN, HISS and r²SCAN"}, "range_of_λ_among_the_hybrids_as_percent_of_its_mean": 29}, "atoms_in_HSE06": {"orbital_that_takes_the_carrier": "By Löwdin's projections at x = 0.5 and one k-point, which can make like atoms differ, it has 58% on O9 (mostly p), 11% on O7 (mostly p) and 10% on O11 (mostly p), and 4% on the half of the atoms that is furthest from the defect.", "bonds_and_near_distances_that_change_most_Å_from_0_to_-1": ["Al2–O14 1.898 → 2.017", "Al1–O13 1.862 → 1.980", "O9–Al1 1.939 → 1.824", "Al2–O9 1.868 → 1.756", "O9–Al3 1.936 → 1.844", "Al4–O11 1.902 → 1.810", "O9–O8 3.236 → 3.176", "O3–O7 4.025 → 4.073", "O9–O1 4.105 → 4.060"], "shortest_distances_between_a_vacancy's_neighbours_Å": ["O–O 2.66 → 2.66 (2.53 in the perfect crystal)", "O–O 2.66 → 2.67 (2.53 in the perfect crystal)", "O–O 2.67 → 2.67 (2.53 in the perfect crystal)", "O–O 2.81 → 2.82 (2.62 in the perfect crystal)", "O–O 2.84 → 2.83 (2.62 in the perfect crystal)", "O–O 2.83 → 2.84 (2.62 in the perfect crystal)"], "columns": "atom | place at x = 0, in Å from the defect's middle | move to x = 1, in Å | moments at x = 0 and 1, in μB | Bader charges likewise", "nearest_atoms": ["Ge1 | 0.00 0.00 -1.23 | 0.00 0.00 0.00 | 0.00 0.00 | 2.62 2.61", "O1 | 0.74 -1.34 -0.21 | 0.00 -0.01 0.00 | 0.01 0.01 | -1.56 -1.56", "O2 | 0.78 1.33 -0.22 | 0.00 -0.01 -0.01 | 0.00 0.00 | -1.57 -1.56", "O3 | -1.54 0.03 -0.19 | -0.01 -0.01 -0.02 | 0.01 0.00 | -1.56 -1.57", "O4 | -0.73 -1.47 -2.27 | 0.00 0.00 -0.01 | 0.00 0.00 | -1.60 -1.60", "O5 | 1.64 0.10 -2.27 | 0.00 0.00 0.00 | 0.00 0.00 | -1.60 -1.60", "O6 | -0.91 1.37 -2.26 | 0.00 0.00 -0.01 | 0.00 0.00 | -1.60 -1.60", "O7 | 1.75 -0.14 2.12 | 0.03 -0.01 0.00 | 0.05 0.02 | -1.66 -1.69", "O8 | -1.03 -1.55 2.09 | 0.00 0.00 0.00 | 0.73 0.74 | -1.05 -1.04", "O9 | -0.83 1.68 2.09 | 0.05 -0.06 0.03 | 0.73 0.01 | -1.05 -1.69", "Al1 | 0.04 2.69 0.69 | -0.06 -0.10 0.09 | 0.01 0.00 | 2.59 2.59", "Al2 | -2.46 1.37 2.95 | 0.11 0.01 -0.08 | 0.01 0.00 | 2.59 2.59", "Al3 | 0.02 2.77 3.44 | -0.06 -0.03 -0.07 | 0.01 0.00 | 2.59 2.58", "O10 | -3.07 -2.62 2.07 | 0.00 0.00 0.00 | 0.12 0.12 | -1.63 -1.64", "O11 | -0.74 3.97 2.07 | 0.01 0.10 0.01 | 0.12 0.00 | -1.63 -1.72", "O12 | 3.87 -1.40 2.08 | 0.02 -0.01 0.00 | 0.01 0.00 | -1.72 -1.72", "O13 | 0.93 4.12 -0.10 | -0.01 -0.02 0.01 | 0.00 0.00 | -1.73 -1.72", "O14 | -3.85 1.38 4.24 | 0.01 -0.01 -0.01 | 0.00 0.00 | -1.73 -1.73", "Al4 | -0.01 5.50 2.92 | 0.00 0.00 -0.01 | 0.01 0.00 | 2.59 2.59"]}, "curves_in_HSE06": {"columns": "x | Q in u½Å | the cell's energy in eV above its own minimum, of Ge_Al–v_Al(0) | of Ge_Al–v_Al(-1). Brackets mark a point that the curve leaves out, as one charge's electrons are changing their state there or before it, and a dash one that wasn't obtained.", "points": ["-1.59 | -2.26 | 2.606 | –", "-1.17 | -1.67 | 1.404 | –", "-0.78 | -1.10 | 0.605 | (1.897)", "-0.39 | -0.56 | 0.152 | 1.312", "0.00 | 0.00 | 0.000 | 0.830", "0.25 | 0.36 | 0.058 | 0.534", "0.50 | 0.71 | 0.220 | 0.262", "0.75 | 1.07 | 0.451 | 0.069", "1.00 | 1.42 | 0.716 | 0.000", "1.36 | 1.93 | 1.128 | 0.150", "1.71 | 2.44 | (1.672) | 0.608", "2.08 | 2.95 | – | 1.408", "2.45 | 3.48 | – | 2.610"]}, "host_crystal": {"primitive_cell_Å": ["-4.7596 0.0000 0.0000", "2.3798 -4.1219 0.0000", "-2.3798 1.3740 4.3321"], "supercell_matrix": [[-2, -3, -1], [0, 2, -1], [3, 0, -1]], "nearest_image_Å": 12.7, "means_over_directions_in_r²SCAN": {"optical_permittivity": 3.1, "static_permittivity": 10.1, "mean_longitudinal_optical_phonon_meV": 108}, "masses_of_one_band_and_valley_in_HSE06": {"electron": {"density_of_states": 0.38, "harmonic_mean": 0.38}, "hole": {"density_of_states": 2.1, "harmonic_mean": 0.9}}}, "notes_on_the_results": {"notes_with_values_in_HSE06_unless_they_name_another_method": ["In the search for starts Ge_Al–v_Al(0) had another spin within 0.1 eV, so its spin is undecided.", "This Ge_Al–v_Al(-1) lies 0.26 eV above the lowest that was found at that charge, and so is metastable. The level between the two charges' lowest states is at 1.36 eV from the valence band's edge.", "In HSE06 the carrier moves to other atoms on the way to the conduction band, and the curves follow it. Its first orbital might give a lower barrier.", "In HSE06 the carrier moves to other atoms on the way to the valence band, and the curves follow it. Its first orbital might give a lower barrier.", "In DD-r²SCAN the range of the hole's barrier includes an extension from a point at which two orbitals seem to mix, which tends to be too high.", "In DD-r²SCAN and HISS the carrier changes its orbital on the defect between the minima. The curves keep to one orbital, so barriers beyond that change are less sure.", "In r²SCAN Ge_Al–v_Al(-1) has a partly filled level, so its values are less sure."]}, "run_times": ["HSE06 relaxation and search for lower electronic states in our DFT code, 4 runs (189 atoms): 24 to 55 s each on one H100.", "HSE06 in our DFT code: both charges' relaxations, the points of both curves, and the searches for lower electronic states (189 atoms): 171 s on one H100.", "HSE06 relaxation of the perfect supercell, and band edges in the primitive cell, in our DFT code (190 atoms): 22 s on one H200.", "HSE06 electron–phonon couplings with the band edges in our DFT code (189 atoms): 138 s on one H100.", "DD-r²SCAN in our DFT code: both charges' relaxations, the points of both curves, and the searches for lower electronic states (189 atoms): 249 s on one H100.", "DD-r²SCAN relaxation of the perfect supercell, and band edges in the primitive cell, in our DFT code (190 atoms): 14 s on one H200.", "HISS in our DFT code: both charges' relaxations, the points of both curves, and the searches for lower electronic states (189 atoms): 222 s on one H100.", "HISS relaxation of the perfect supercell, and band edges in the primitive cell, in our DFT code (190 atoms): 28 s on one H200.", "r²SCAN in our DFT code: both charges' relaxations, the points of both curves, and the searches for lower electronic states (189 atoms): 833 s on 32 vCPUs (Intel Xeon 6975P-C).", "r²SCAN relaxation of the perfect supercell, and band edges in the primitive cell, in our DFT code (190 atoms): 12 s on 32 vCPUs (AMD EPYC)."]}